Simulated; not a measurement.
{"material": "amorphous SiO₂/largely crystalline HfO₂ with an oxide layer of 75% La and 25% P", "family": "dipole layers between amorphous silica and largely crystalline hafnia", "design": {"dopant": "La", "codopant": "P", "share": 25}, "added_cations_1e14_per_cm2": {"La": 5.44, "P": 1.81}, "method": "Learned potentials made this structure. NEP89 quenched the two films, and PET-MAD relaxed them, and then, with every mass set to 25 u, melted the middle of the stack at 5000 K, held it at 3200 K for 4.5 ps, cooled it to 1400 K in 9 ps and then to 100 K, and relaxed it. r²SCAN at 500 eV (PAW, Γ point, dipole correction) then relaxed it for up to 12 steps, towards 0.12 eV/Å. Atoms tagged 0 stayed where the potentials put them, and those tagged 2 moved as one body. The undoped stacks' and crystalline oxides' values were calculated beforehand in the DFT code, with the same PAW files. A threshold shift is the vacuum step of a blank, which is the same stack with a layer of HfO₂, less this stack's. In trials with P alone, no chain of bonds joined the silica to the hafnia in 3 of 16 cells. The shift of such a cell is that of two separate faces with the oxide between them, and not of a bonded gate stack.", "check_against_measurements": "This method missed its check: for six elements, differences between mean shifts were 0.32 V off, where 0.25 was allowed and predicting no change gives 0.44. That supports a large change's direction, and not its size. The other quantities are unchecked. No measured shift was compared for P.", "limits": "There is no silicon channel, gate metal or fixed charge, and the layer was put at the interface by hand. The potentials have no explicit long-range electrostatics. PET-MAD's energies favour large dipoles more than r²SCAN's do, so it probably exaggerates differences between layers. The slab's free faces can set its gap. The melt's height is fixed by an assumed volume for each oxide, which the added thickness mostly repeats.", "note": "This is one small glass. Its step scatters from glass to glass by 0.6 to 1.2 V, depending on the layer, so only the mean of many is a prediction. A state's shares are as the DFT code divides it among the atoms, and another division would give other shares.", "zero_of_the_shifts": "The blank only adds HfO₂ to HfO₂, which should shift nothing, yet its vacuum step lies 0.26 ± 0.05 V from that of the stack with no layer, for an unknown cause. So the zero of these shifts is unsure by about that much, and those from the blank were mostly more negative than the measured ones.", "threshold_shift_of_all_cells_V": {"mean": -0.515, "standard_error": 0.074, "cells": 128, "mean_from_the_stack_with_no_layer": -0.25}, "r2SCAN": {"vacuum_step_hafnia_less_silica_eV": -1.338, "slab_gap_eV": 4.07, "highest_filled_state_shares": {"Si": 0.03, "O": 0.94, "Hf": 0.0, "La": 0.02, "P": 0.0}, "lowest_empty_state_shares": {"Si": 0.0, "O": 0.4, "Hf": 0.59, "La": 0.02, "P": 0.0}, "threshold_shift_V": -0.683, "largest_force_left_eV_per_angstrom": 0.078, "dopants": {"La": {"effective_coordination_number": 4.65, "oxygen_bond_angstrom": 2.363, "share_of_its_oxygens_on_Si": 0.26, "share_of_its_oxygens_on_Hf": 0.61}, "P": {"effective_coordination_number": 3.97, "oxygen_bond_angstrom": 1.54, "share_of_its_oxygens_on_Si": 0.12, "share_of_its_oxygens_on_Hf": 0.5}}, "Si_O_Si_bridges": 44, "oxygens_on_one_Si": 8, "O_O_bonds": 0}, "structure_from_the_learned_potentials": {"cell_angstrom": [10.5, 10.5, 30.0], "elements": "Si O O Si O O Si O O O O O O O O O O O Si Si O Si O O O O Si Si O O Si O O Si Si O Si O Si Si O O O O Si Si O O O O O O O Si Si O O O Si Si Si O O Si O O O Si O O O Si O Hf Hf O Hf O O O Hf O O Hf O O O O O O Hf Hf Hf O O O O Hf O Hf Hf O O Hf Hf O O Hf O Hf Hf O Hf O Hf O Hf O O O O O Hf O O Hf O O O Hf O O O O O O O O O O O Hf O Hf O O La La La La La O La O O O P O O O O O P O O O", "tags": "1101100101110010011011110110010001000101000001111001001000110110100010101112221221122122211212112222111212211222211211112211221211212112212211121111111111111111111111", "positions_angstrom": [[5.285, 9.726, 11.14], [3.844, 6.68, 9.902], [6.627, 9.704, 5.555], [1.093, 8.326, 12.24], [3.553, 10.085, 18.021], [6.718, 4.893, 7.748], [4.509, 2.993, 8.462], [5.886, 2.93, 9.322], [7.6, 8.615, 7.846], [3.927, 3.478, 11.661], [6.564, 7.324, 9.846], [8.984, 8.97, 9.984], [5.556, 5.339, 5.411], [1.045, 4.351, 6.072], [4.072, 9.928, 10.074], [8.348, 3.036, 8.412], [1.243, 9.675, 5.686], [7.7, 4.537, 10.333], [4.823, 4.476, 12.578], [0.204, 8.68, 6.462], [4.983, 8.222, 11.702], [8.905, 6.94, 12.804], [5.431, 0.278, 12.322], [3.747, 5.406, 13.421], [4.457, 6.346, 7.531], [1.794, 9.312, 13.262], [5.237, 6.913, 10.748], [7.862, 9.688, 6.631], [9.864, 2.401, 6.375], [9.922, 3.193, 10.618], [4.021, 10.445, 8.571], [7.293, 3.114, 5.963], [2.915, 6.08, 5.438], [0.518, 2.301, 9.804], [3.371, 5.82, 8.594], [4.822, 3.277, 6.882], [7.117, 3.914, 8.992], [10.12, 8.017, 12.889], [1.555, 5.878, 6.328], [8.913, 4.238, 11.394], [3.652, 4.265, 9.011], [3.831, 10.454, 5.451], [1.917, 5.953, 7.909], [3.85, 1.557, 8.661], [6.113, 4.17, 6.41], [2.448, 2.919, 12.087], [7.572, 7.868, 12.627], [1.572, 4.266, 12.492], [6.669, 9.866, 10.246], [1.891, 1.73, 6.304], [5.171, 9.845, 7.59], [1.808, 2.234, 10.754], [8.015, 0.734, 7.12], [0.844, 2.901, 6.808], [2.17, 5.627, 13.136], [9.223, 9.119, 5.953], [2.683, 10.059, 7.736], [0.941, 3.118, 8.422], [10.472, 9.541, 9.558], [7.461, 8.64, 9.469], [2.395, 0.167, 6.249], [5.559, 5.607, 11.628], [1.861, 6.882, 12.165], [8.362, 2.306, 6.941], [0.943, 8.949, 10.715], [4.749, 7.971, 5.532], [0.517, 7.113, 6.07], [4.431, 6.442, 5.917], [8.454, 3.423, 12.704], [0.293, 8.938, 8.069], [10.493, 0.72, 9.565], [5.069, 9.499, 5.99], [8.834, 9.099, 19.758], [6.431, 2.342, 20.49], [6.789, 7.788, 14.538], [3.705, 9.133, 22.769], [4.823, 7.384, 23.058], [6.188, 0.381, 24.53], [9.827, 5.367, 18.703], [3.704, 5.638, 22.77], [4.82, 0.383, 23.055], [5.834, 3.653, 13.483], [9.158, 3.577, 16.362], [7.486, 9.127, 24.159], [3.705, 2.135, 22.768], [10.318, 7.178, 20.912], [8.956, 5.63, 22.77], [6.232, 2.127, 22.572], [8.63, 0.377, 24.581], [4.834, 7.522, 20.918], [0.526, 9.089, 20.263], [2.238, 9.131, 24.163], [8.936, 5.519, 20.428], [3.381, 3.885, 24.582], [1.417, 5.112, 16.931], [10.375, 2.22, 18.887], [8.63, 3.876, 24.58], [4.82, 3.886, 23.056], [8.635, 7.379, 24.587], [7.483, 2.126, 24.156], [10.459, 3.871, 17.651], [5.789, 9.089, 18.993], [2.281, 8.107, 19.974], [2.235, 2.133, 24.158], [3.93, 3.373, 18.671], [0.939, 3.884, 24.532], [8.957, 9.127, 22.769], [9.198, 0.486, 18.907], [4.896, 3.863, 20.844], [10.074, 7.379, 23.061], [10.07, 3.878, 23.057], [0.986, 9.122, 22.579], [7.486, 5.628, 24.159], [0.313, 9.863, 18.442], [7.017, 9.021, 20.529], [3.387, 7.386, 24.589], [1.19, 1.925, 20.477], [7.458, 6.992, 20.617], [5.443, 2.129, 18.82], [5.031, 0.256, 20.988], [6.234, 9.125, 22.575], [6.193, 7.379, 24.532], [3.861, 9.449, 19.952], [2.219, 3.523, 19.843], [6.189, 3.882, 24.53], [2.235, 5.634, 24.162], [7.562, 0.739, 20.147], [0.982, 2.127, 22.574], [6.299, 6.018, 18.343], [4.829, 5.906, 17.023], [6.233, 5.629, 22.574], [3.095, 6.826, 16.348], [0.983, 5.627, 22.576], [10.226, 4.042, 21.028], [7.406, 4.16, 20.297], [3.381, 0.385, 24.58], [8.955, 2.126, 22.766], [8.436, 0.462, 17.129], [0.944, 7.378, 24.537], [0.94, 0.383, 24.531], [6.034, 6.157, 15.426], [5.752, 5.776, 20.215], [10.248, 0.449, 20.95], [10.071, 0.378, 23.057], [9.371, 5.766, 11.758], [2.615, 1.939, 17.835], [7.799, 1.089, 12.4], [1.907, 5.808, 20.389], [7.55, 4.269, 14.877], [6.234, 10.175, 16.914], [10.004, 9.654, 15.701], [8.73, 0.379, 14.026], [3.554, 0.04, 13.991], [1.481, 5.905, 14.592], [4.533, 4.028, 16.888], [7.902, 8.632, 15.864], [1.642, 6.405, 16.075], [2.276, 0.264, 20.389], [1.939, 0.186, 16.098], [8.52, 6.247, 14.228], [5.398, 9.125, 14.974], [0.652, 7.506, 16.295], [3.036, 0.679, 17.033], [3.916, 5.482, 19.029], [4.282, 1.0, 16.167], [2.547, 1.894, 13.283]]}, "structure_after_r2SCAN": {"cell_angstrom": [10.5, 10.5, 30.0], "elements": "Si O O Si O O Si O O O O O O O O O O O Si Si O Si O O O O Si Si O O Si O O Si Si O Si O Si Si O O O O Si Si O O O O O O O Si Si O O O Si Si Si O O Si O O O Si O O O Si O Hf Hf O Hf O O O Hf O O Hf O O O O O O Hf Hf Hf O O O O Hf O Hf Hf O O Hf Hf O O Hf O Hf Hf O Hf O Hf O Hf O O O O O Hf O O Hf O O O Hf O O O O O O O O O O O Hf O Hf O O La La La La La O La O O O P O O O O O P O O O", "tags": "1101100101110010011011110110010001000101000001111001001000110110100010101112221221122122211212112222111212211222211211112211221211212112212211121111111111111111111111", "positions_angstrom": [[5.312, 9.727, 11.101], [3.86, 6.685, 9.892], [6.627, 9.704, 5.555], [1.122, 8.324, 12.152], [3.344, 10.338, 17.875], [6.718, 4.893, 7.748], [4.509, 2.993, 8.462], [5.889, 2.927, 9.316], [7.6, 8.615, 7.846], [3.906, 3.508, 11.665], [6.581, 7.304, 9.834], [8.991, 8.975, 9.975], [5.556, 5.339, 5.411], [1.045, 4.351, 6.072], [4.071, 9.923, 10.07], [8.348, 3.036, 8.412], [1.243, 9.675, 5.686], [7.689, 4.547, 10.327], [4.792, 4.508, 12.594], [0.204, 8.68, 6.462], [5.012, 8.235, 11.684], [8.925, 6.99, 12.711], [5.48, 0.3, 12.258], [3.694, 5.438, 13.41], [4.457, 6.346, 7.531], [1.836, 9.29, 13.173], [5.247, 6.913, 10.741], [7.862, 9.688, 6.631], [9.864, 2.401, 6.375], [9.906, 3.19, 10.594], [4.021, 10.445, 8.571], [7.293, 3.114, 5.963], [2.915, 6.08, 5.438], [0.514, 2.306, 9.795], [3.371, 5.82, 8.594], [4.822, 3.277, 6.882], [7.117, 3.914, 8.992], [10.151, 8.04, 12.785], [1.555, 5.878, 6.328], [8.919, 4.257, 11.365], [3.652, 4.265, 9.011], [3.831, 10.454, 5.451], [1.917, 5.953, 7.909], [3.85, 1.557, 8.661], [6.113, 4.17, 6.41], [2.419, 2.956, 12.069], [7.607, 7.931, 12.506], [1.529, 4.301, 12.437], [6.671, 9.864, 10.183], [1.891, 1.73, 6.304], [5.171, 9.845, 7.59], [1.803, 2.241, 10.738], [8.015, 0.734, 7.12], [0.844, 2.901, 6.808], [2.131, 5.666, 13.065], [9.223, 9.119, 5.953], [2.683, 10.059, 7.736], [0.941, 3.118, 8.422], [10.468, 9.559, 9.538], [7.474, 8.622, 9.463], [2.395, 0.167, 6.249], [5.551, 5.617, 11.636], [1.878, 6.883, 12.036], [8.362, 2.306, 6.941], [0.977, 8.985, 10.652], [4.749, 7.971, 5.532], [0.517, 7.113, 6.07], [4.431, 6.442, 5.917], [8.45, 3.442, 12.668], [0.293, 8.938, 8.069], [10.468, 0.736, 9.546], [5.069, 9.499, 5.99], [8.595, 9.354, 19.57], [6.145, 2.594, 20.29], [6.806, 7.867, 14.424], [3.445, 9.384, 22.572], [4.562, 7.635, 22.861], [5.928, 0.632, 24.334], [9.767, 5.59, 18.558], [3.444, 5.889, 22.573], [4.56, 0.634, 22.859], [5.803, 3.71, 13.514], [9.292, 3.725, 16.248], [7.226, 9.378, 23.962], [3.445, 2.386, 22.571], [10.069, 7.431, 20.713], [8.696, 5.881, 22.573], [5.972, 2.378, 22.375], [8.37, 0.628, 24.384], [4.547, 7.735, 20.734], [0.26, 9.34, 20.049], [1.977, 9.382, 23.966], [8.718, 5.753, 20.198], [3.121, 4.136, 24.385], [1.468, 5.326, 16.858], [10.14, 2.407, 18.742], [8.37, 4.127, 24.383], [4.56, 4.137, 22.859], [8.375, 7.63, 24.39], [7.222, 2.377, 23.96], [10.52, 4.067, 17.592], [5.556, 9.298, 18.861], [2.013, 8.373, 19.743], [1.975, 2.384, 23.961], [3.672, 3.621, 18.385], [0.679, 4.135, 24.335], [8.697, 9.378, 22.572], [8.923, 0.758, 18.734], [4.616, 4.104, 20.666], [9.814, 7.63, 22.864], [9.81, 4.129, 22.86], [0.726, 9.373, 22.382], [7.225, 5.879, 23.962], [0.03, 10.102, 18.216], [6.803, 9.244, 20.368], [3.126, 7.637, 24.392], [0.932, 2.178, 20.312], [7.225, 7.234, 20.446], [5.17, 2.389, 18.624], [4.753, 0.535, 20.798], [5.973, 9.376, 22.378], [5.933, 7.63, 24.335], [3.621, 9.694, 19.78], [1.85, 3.784, 19.444], [5.929, 4.133, 24.333], [1.974, 5.885, 23.965], [7.292, 0.997, 19.966], [0.722, 2.378, 22.377], [6.137, 6.281, 18.176], [4.739, 6.104, 16.787], [5.973, 5.88, 22.377], [3.043, 7.077, 16.104], [0.723, 5.878, 22.379], [9.956, 4.257, 20.84], [7.147, 4.411, 20.094], [3.121, 0.636, 24.384], [8.694, 2.377, 22.569], [8.171, 0.71, 16.965], [0.683, 7.629, 24.34], [0.679, 0.634, 24.334], [6.034, 6.234, 15.27], [5.516, 6.011, 20.022], [9.998, 0.7, 20.76], [9.811, 0.629, 22.86], [9.387, 5.784, 11.697], [2.411, 2.18, 17.483], [7.865, 1.084, 12.251], [1.698, 6.094, 20.156], [7.608, 4.34, 14.798], [6.085, 10.248, 16.752], [9.929, 9.772, 15.691], [8.689, 0.357, 13.924], [3.536, 0.058, 13.838], [1.388, 6.021, 14.482], [4.384, 4.242, 16.661], [7.827, 8.709, 15.817], [1.596, 6.579, 15.934], [2.016, 0.53, 20.186], [1.813, 0.288, 15.889], [8.536, 6.342, 14.148], [5.341, 9.133, 14.852], [0.575, 7.639, 16.193], [2.876, 0.864, 16.804], [3.734, 5.708, 18.805], [4.158, 1.114, 15.97], [2.483, 1.941, 13.268]]}, "run_times": ["melt and quench of 2 cells with the learned potential PET-MAD, 64 runs (166 atoms): 2,518 to 6,995 s each on 4 vCPUs (AMD EPYC, Intel Xeon).", "r²SCAN relaxation, 128 runs (166 atoms): 120 to 967 s each on 16 vCPUs (AMD EPYC, Intel Xeon).", "HSE06 single point, 4 runs (166 atoms): 465 to 1,938 s each on 16 vCPUs (AMD EPYC, Intel Xeon)."]}